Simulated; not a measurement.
{"formula": "HfRhPt6", "space_group": "P4/mmm", "property": "plasma frequency and Fermi velocity", "method": {"name": "r²SCAN", "program": "The DFT code and BoltzTraP2 26.3.1", "known_error": "In our tests on 28 metals, its plasma frequencies missed the measured ones by 13% in the median and were mostly too high, most of all in the magnets Fe and FeSn, at 1.7 and 2.6 times the measured."}, "notes": ["BoltzTraP2 interpolated the bands from 1035 irreducible k-points. The sums over the Fermi surface are at 300 K, without spin–orbit coupling. The plasma frequency is Drude's, unscreened. All electrons are taken to have one mean free path λ, which isn't calculated. Correlations that make electrons heavier are left out.", "These are the figures of the magnetic order that is given, and can change much with that order.", "The remaining notes are on the crystal's structure and ground state.", "The magnetic orders were compared without spin–orbit coupling, which is strong on Rh, and can change which is lowest.", "r²SCAN can give a metal moments that are too large, or that the real one lacks, and can choose the wrong order."], "values": {"plasma_frequency_eV": 4.51, "rms_fermi_velocity_1e5_m_per_s": 3.78, "resistivity_times_mean_free_path_1e-16_ohm_m2": 10.7, "lowest_plasma_frequency_eV": 4.3, "highest_plasma_frequency_eV": 4.61, "resistivity_times_mean_free_path_along_best_axis_1e-16_ohm_m2": 10.5, "resistivity_times_mean_free_path_along_worst_axis_1e-16_ohm_m2": 11.1, "spin_polarisation_of_current_percent": 16}, "structure": {"cell": {"a": 5.597, "c": 3.979}, "sites": [["Hf", "1a", 0, 0, 0], ["Rh", "1c", 0.5, 0.5, 0], ["Pt", "2f", 0, 0.5, 0], ["Pt", "4k", 0.2519, 0.2519, 0.5]], "relaxed_in": "r²SCAN", "starting_structure": "a calculated one from the Alexandria database"}, "ground_state": {"method": "r²SCAN", "program": "dft", "energy_above_hull_meV_per_atom": 59, "magnetic_order": "ferromagnetic"}, "notes_on_the_results": {"notes": ["The plasma frequency is 4.61 eV in the ab plane and 4.30 along c, with a root mean square of 4.51.", "The resistivity times λ is 10.5 × 10⁻¹⁶ Ω m² in the ab plane and 11.1 along c, with a harmonic mean of 10.7.", "The mean plasma frequency is 3.43 eV for the majority spin and 2.92 eV for the minority spin, which add in squares. In these sums the two spins have 0.29 and 0.56 states per eV and atom, with root-mean-square velocities of 4.91 and 3.02 × 10⁵ m/s. With one relaxation time, the current's spin polarisation is 16%, in favour of the majority spin."]}, "run_times": {"this_property": ["r²SCAN single point with band energies, 8 runs (8 atoms, 700 k-points, spin-polarised): from 15 s (bands at 70 k-points) to 58 s (bands at 518 k-points) on 16 vCPUs, summing to 4.3 min.", "BoltzTraP2, band interpolation and Boltzmann transport, 4 runs (8 atoms, 20 bands): from 20 s (70 irreducible k-points) to 25 s (1,035 irreducible k-points) on 4 vCPUs (Intel Xeon), summing to 85 s.", "Together these used 74 vCPU-minutes."]}}